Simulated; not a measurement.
{"formula": "Cu2Ga2Se3S", "space_group": "C2", "property": "core-level shift in X-ray photoemission", "of": {"line": "Ga 2p", "reference": "gallium, in space group 64"}, "method": {"name": "r²SCAN without spin–orbit coupling, with a core electron taken out of one atom in a supercell of 48 atoms, and the valence electrons relaxed (ΔSCF). Our own script subtracts the reference crystal's result", "program": "VASP 6.6.1, with our DFT code and pydefect 0.10.1 for a charged supercell's images", "known_error": "In our tests on 31 lines of mostly covalent crystals with a gap and no oxygen or halogen, it missed the measured shifts by 0.3 eV on average, usually too high, and by about 0.9 in diamond, AlN and ZnS, while in ionic oxides most shifts were about 1 eV too high."}, "notes": ["The hole leaves the supercell charged. The screening part includes a correction of +0.23 eV for its periodic images, with the electrons' permittivity of 8.8 to 9.0 that our DFT code gives in r²SCAN.", "Counted from the valence band's top, as the known error's measurements of such crystals are too, a shift tells as much of that top as of the atom's charge. Counted from the Fermi level, as most spectra are, the line would lie higher by up to that top's real distance from the conduction band. The top is r²SCAN's, whose error differs between kinds of state, so a small shift between two crystals with unlike tops may be the functional's.", "A positive shift is a higher binding energy than the reference's. The initial-state part is from the level's depth in the ground state, and the screening part is positive where the hole is screened less well than in the reference. Satellites, vibrations and surfaces are left out.", "The level's depth is from the crystal's own cell, and the screening part from two runs of the supercell with the same settings, with the hole and without. There the hole's atom is a species of its own, and the others may have softer PAW files.", "The reference was calculated at its measured structure.", "The remaining notes are on the crystal's structure and ground state.", "r²SCAN puts Cu's and Ag's filled d levels too high, so such a compound's gap is typically 0.6 to 1.1 eV too narrow, and can close."], "values": {"binding_energy_from_the_valence_band_top_eV": 1117.52, "binding_energy_shift_eV": 1.12, "initial_state_part_eV": 0.37, "screening_part_eV": 0.75, "counted_from": "the valence band's top", "reference_counted_from": "the Fermi level"}, "structure": {"cell": {"a": 12.236, "b": 5.542, "c": 5.526, "beta": 116.53}, "sites": [["Cu", "4c", 0.1177, 0, 0.8518], ["Ga", "4c", 0.1232, 0.4804, 0.3787], ["Se", "2a", 0, 0.7396, 0], ["Se", "4c", 0.2502, 0.735, 0.7568], ["S", "2b", 0, 0.2409, 0.5]], "relaxed_in": "r²SCAN", "starting_structure": "a calculated one from the Open Quantum Materials Database"}, "ground_state": {"method": "r²SCAN", "program": "our DFT code", "energy_above_hull_meV_per_atom": 4, "magnetic_order": "none"}, "run_times": {"this_property": ["Our DFT code, r²SCAN DFPT permittivity and Born charges with their ground state (8 atoms, 200 k-points, further k-points of its own for the field's response): 97 s on 16 vCPUs (AMD EPYC).", "pydefect, image-charge correction: 1 s on 4 vCPUs (Intel Xeon).", "Its runs, timed or not, include those on its reference."]}}